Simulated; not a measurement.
{"property": "hyperfine couplings of a paramagnetic defect, as ESR and ENDOR would see them", "host": "4H-SiC", "formula": "SiC", "defect": "Cl on a site of C", "symbol": "Cl_C", "charge": 0, "spin_S": "1/2", "lies_on": "the hexagonal site of C", "method": "Every coupling is calculated by DFT, and not measured, in the plane-wave PAW program VASP 6.6.1 (a patched build), with the tensors as in Szász, Hornos, Marsman and Gali (Phys. Rev. B 88, 075202). Each is under its method's name: the screened hybrid HSE06; DD-PBE0, an unscreened hybrid with a share of 1/ε∞ = 0.151 of exact exchange (with ε∞ from r²SCAN in our DFT code); the meta-GGA r²SCAN; or the GGA PBEsol. With less exact exchange a trapped carrier tends to spread further. The cell has 160 sites, on r²SCAN's lattice from our DFT code, with the Γ point alone, a cutoff of 400 eV and the PAW files C, Cl_GW and Si_GW. The starting structure and the spin came from an earlier search over sites, shapes and spins, in r²SCAN and HSE06 in our DFT code. HSE06 relaxed it at that spin, aiming at forces under 0.05 eV/Å. Each method was then made self-consistent at that one structure and spin, from HSE06's orbitals. To show the one k-point's error, which is probably smaller in the hybrids, PBEsol was also run on a 2×2×2 Monkhorst–Pack mesh. The contact term includes VASP's perturbative term for the core's polarisation at C, which VASP finds with a GGA's potential in every method. It leaves out the frozen core's polarisation at Cl and Si. The calculation is scalar-relativistic, with no spin–orbit coupling, and so has no g shift and no orbital term. It has no vibrations either. Nuclear spins, moments and abundances are from EasySpin's table, after Stone (IAEA INDC(NDS)-0658 and 0650).", "lab_check": "For nuclei other than transition-metal guests' own, the method passed its check against 73 measured couplings of 45 centres: HSE06's median error in a coupling's size was 7%, with 65 within 30%. DD-PBE0's was 7%, r²SCAN's 10% and PBEsol's 19%. HSE06's median error in 16 measured quadrupole couplings' sizes was 8%, and 58 of 71 centres had the point group of their source's model. Signs weren't checked, and many of the measured values were read from abstracts or from others' tables. Another 8 measured centres have no finished calculation.", "known_error": "In tests in HSE06 on a few centres, the largest coupling of the atom with the most spin changed by up to 7% in a cell twice as large (5 centres, in SiC, AlN, Si₃N₄ and HfO₂), by up to 3% with a higher cutoff and finer grids (9 centres), and by under 1% when relaxed further (10). In the first two of those tests, weaker couplings changed by up to 11% and 6%. All of those were at the Γ point. For five more centres in smaller cells of InGaZnO₄, In₂O₃ and ZnO, three of them at a mean-value point, the higher cutoff and finer grids changed none by over 4%. In narrower gaps the spin reaches further, and the errors are larger: for Se⁺ in Si, in PBEsol, 512 sites on a mesh changed the nearest Si's coupling by about 20%, and a weaker one by over a factor of two. Each PAW file was tested on a few small radicals or free ions, against all-electron X2C in PySCF in the same functional, with the coupling's operator by our own code. Each isotope below has VASP's error in a for the worst test with s-like spin, and for the worst with pure p or d spin, whose a comes from polarisation alone, where there was such a test. Those errors are percentages of the all-electron HSE06 value, and a positive one lies on the side away from zero. With p or d spin, much of r²SCAN's and PBEsol's difference from HSE06 in a is this error in the core's treatment, so b and the atoms' spins compare the functionals more fairly. The field gradients weren't tested in that way. Quadrupole couplings of B, Zn, Ga, Ge and In may be somewhat off. Searching 61 defects again, with three times the random moves, found a lower state at 7 of their 183 stable charges (4%).", "definitions": "Couplings are for H = S·A·I, with the state's whole spin S, and include the sign of the isotope's magnetic moment. The isotropic part a is the contact term. The axial part b is half of the dipolar principal value of largest size, so an axial tensor has a + 2b along its axis and a − b across it. At g = 2, 28.0 MHz splits a line by 1 mT. Vzz is the electric field gradient's principal value of largest size, and η is |Vxx − Vyy|/|Vzz|. In the methods other than HSE06, b and Vzz are from the principal values whose axes lie nearest to HSE06's. An atom's spin is the net spin, in electrons, of all the space that is nearer to it than to any other atom, so a vacancy's is shared among its neighbours. The parts by angular momentum are those within its PAW sphere, which misses much of a diffuse orbital and can take in some of a neighbour's. Places are in Å from the defect's middle. They and the axes are in the Cartesian frame of the primitive cell below. A small v is a vacancy.", "structure_in_HSE06": {"in_words": "One Cl lies on a 4-fold site of C, with 4 Si at 2.20 to 2.61 Å. Of the host's other atoms, these have drawn together: Si–Si from 3.08 to 2.49 Å, Si–Si from 3.08 to 2.49 Å and Si–Si from 3.08 to 2.51 Å.", "atoms_as_element_x_y_z_spin": ["Cl 0.00 0.00 0.00 0.02", "Si -1.80 -1.04 0.72 0.00", "Si 1.81 -1.05 0.73 0.00", "Si -0.01 0.00 -2.51 0.33", "Si -0.01 2.46 0.87 0.00"]}, "spin_on_all_atoms_by_element": {"HSE06": {"C": 0.31, "Cl": 0.02, "Si": 0.68}, "DD-PBE0": {"C": 0.31, "Cl": 0.02, "Si": 0.67}, "r²SCAN": {"C": 0.31, "Cl": 0.02, "Si": 0.67}, "PBEsol": {"C": 0.33, "Cl": 0.02, "Si": 0.65}, "PBEsol on the mesh": {"C": 0.32, "Cl": 0.02, "Si": 0.66}}, "isotopes": {"³⁵Cl": {"I": "3/2", "γ/2π_MHz/T": 4.177, "Q_barn": -0.0817, "natural_abundance_percent": 75.78, "tests_on_radicals": {"with s-like spin": {"all_electron_a_in_HSE06_MHz": 75.1, "VASP's_error_percent": {"HSE06": 2, "r²SCAN": -10, "PBEsol": 9}}, "with pure p spin": {"all_electron_a_in_HSE06_MHz": -17.0, "VASP's_error_percent": {"HSE06": -28, "r²SCAN": 82, "PBEsol": -97}}, "VASP's_error_in_b_in_HSE06_percent": 0}}, "²⁹Si": {"I": "1/2", "γ/2π_MHz/T": -8.465, "natural_abundance_percent": 4.6832, "tests_on_radicals": {"with s-like spin": {"all_electron_a_in_HSE06_MHz": -416, "VASP's_error_percent": {"HSE06": 1, "r²SCAN": -5, "PBEsol": 2}}, "with pure p spin": {"all_electron_a_in_HSE06_MHz": -145, "VASP's_error_percent": {"HSE06": 3, "r²SCAN": -15, "PBEsol": 8}}, "VASP's_error_in_b_in_HSE06_percent": -1}}, "¹³C": {"I": "1/2", "γ/2π_MHz/T": 10.708, "natural_abundance_percent": 1.07, "tests_on_radicals": {"with s-like spin": {"all_electron_a_in_HSE06_MHz": 288, "VASP's_error_percent": {"HSE06": 1, "r²SCAN": 9, "PBEsol": 5}}, "with pure p spin": {"all_electron_a_in_HSE06_MHz": 83.2, "VASP's_error_percent": {"HSE06": 5, "r²SCAN": 40, "PBEsol": 19}}, "VASP's_error_in_b_in_HSE06_percent": 3}}}, "about_the_shells": "No symmetry was imposed on the runs. The approximate point group has those of the crystal's operations that keep the nearby atoms within 0.07 Å (0.2 Å in a flexible network, if its bonds match), and the main spins and their couplings within 15%, in HSE06 or on a mesh if one was run. Spins and tensors are averaged over it, since the supercell and its k-point often have less symmetry than the defect. Where they split like nuclei by more than that, the group found is too low. A shell is the nuclei of one element that lie about as far from the defect's middle and whose principal values match within about 5% of the largest, by symmetry or by chance. Its values are their mean, and its place, neighbours and axis are those of one of them. Only the defect's own atoms, those with the most spin and the most strongly coupled are given, and none that lies nearly as close to the defect's image in the next cell. The values are for one frozen structure, whose spin can be gathered on fewer atoms than ESR finds. A real centre that hops or tunnels between like distortions shows their average, and one on another of the host's sites may differ.", "approximate_point_group": "Cs", "shells": [{"nucleus": "³⁵Cl", "count": 1, "role": "the defect's own", "place_Å": "0.00 0.00 0.00", "from_the_nearest_atom_with_the_most_spin_Å": 2.51, "neighbours": "3 Si at 2.20 to 2.51 Å", "spin_on_each_atom": {"HSE06": 0.017, "DD-PBE0": 0.017, "r²SCAN": 0.016, "PBEsol": 0.016, "PBEsol on the mesh": 0.017}, "spin_in_its_sphere_in_HSE06": {"s": 0.004, "p": 0.008, "d": 0.001}, "isotropic_a_MHz": {"HSE06": 42.3, "DD-PBE0": 41.9, "r²SCAN": 40.4, "PBEsol": 41.6, "PBEsol on the mesh": 47.3}, "axial_b_MHz": {"HSE06": 2.23, "DD-PBE0": 2.19, "r²SCAN": 2.09, "PBEsol": 2.07, "PBEsol on the mesh": 2.0}, "principal_values_in_HSE06_MHz": [46.7, 40.0, 40.0], "axis_of_b_in_HSE06": "0.00 0.08 1.00", "quadrupole_coupling_eQVzz/h_MHz": {"HSE06": 19.9, "DD-PBE0": 19.6, "r²SCAN": 19.2, "PBEsol": 18.5, "PBEsol on the mesh": 18.8}, "η_in_HSE06": 0.82}, {"nucleus": "²⁹Si", "count": 1, "role": "the one with the most spin in HSE06", "place_Å": "-0.01 0.00 -2.51", "neighbours": "3 C at 1.83 Å, 1 Cl at 2.51 Å and 3 Si at 2.63 to 2.64 Å", "spin_on_each_atom": {"HSE06": 0.334, "DD-PBE0": 0.321, "r²SCAN": 0.333, "PBEsol": 0.28, "PBEsol on the mesh": 0.285}, "spin_in_its_sphere_in_HSE06": {"s": 0.018, "p": 0.136, "d": 0.016}, "isotropic_a_MHz": {"HSE06": -146, "DD-PBE0": -139, "r²SCAN": -165, "PBEsol": -131, "PBEsol on the mesh": -117}, "axial_b_MHz": {"HSE06": -47.0, "DD-PBE0": -45.4, "r²SCAN": -45.8, "PBEsol": -39.9, "PBEsol on the mesh": -41.4}, "principal_values_in_HSE06_MHz": [-240, -99.1, -99.1], "axis_of_b_in_HSE06": "0.00 0.00 1.00"}, {"nucleus": "¹³C", "count": 2, "place_Å": "-1.59 -0.91 -2.55", "from_the_nearest_atom_with_the_most_spin_Å": 1.83, "neighbours": "4 Si at 1.83 to 1.91 Å", "spin_on_each_atom": {"HSE06": 0.034, "DD-PBE0": 0.034, "r²SCAN": 0.032, "PBEsol": 0.033, "PBEsol on the mesh": 0.033}, "spin_in_its_sphere_in_HSE06": {"s": 0.004, "p": 0.006}, "isotropic_a_MHz": {"HSE06": 25.5, "DD-PBE0": 25.0, "r²SCAN": 29.3, "PBEsol": 23.8, "PBEsol on the mesh": 22.0}, "core's_part_of_a_in_HSE06_MHz": -0.8, "axial_b_MHz": {"HSE06": 2.45, "DD-PBE0": 2.39, "r²SCAN": 2.51, "PBEsol": 2.21, "PBEsol on the mesh": 2.19}, "principal_values_in_HSE06_MHz": [30.4, 23.1, 22.9], "axis_of_b_in_HSE06": "-0.58 -0.32 0.75"}, {"nucleus": "¹³C", "count": 1, "place_Å": "-0.01 1.84 -2.56", "from_the_nearest_atom_with_the_most_spin_Å": 1.83, "neighbours": "4 Si at 1.83 to 1.90 Å", "spin_on_each_atom": {"HSE06": 0.034, "DD-PBE0": 0.034, "r²SCAN": 0.032, "PBEsol": 0.034, "PBEsol on the mesh": 0.033}, "spin_in_its_sphere_in_HSE06": {"s": 0.003, "p": 0.007}, "isotropic_a_MHz": {"HSE06": 22.1, "DD-PBE0": 21.6, "r²SCAN": 26.0, "PBEsol": 19.4, "PBEsol on the mesh": 18.1}, "core's_part_of_a_in_HSE06_MHz": -1.02, "axial_b_MHz": {"HSE06": 2.63, "DD-PBE0": 2.56, "r²SCAN": 2.69, "PBEsol": 2.36, "PBEsol on the mesh": 2.32}, "principal_values_in_HSE06_MHz": [27.4, 19.6, 19.4], "axis_of_b_in_HSE06": "0.00 0.65 0.76"}, {"nucleus": "²⁹Si", "count": 1, "place_Å": "-0.01 1.78 -4.46", "from_the_nearest_atom_with_the_most_spin_Å": 2.64, "neighbours": "4 C at 1.89 to 1.90 Å and 1 Si at 2.64 Å", "spin_on_each_atom": {"HSE06": 0.057, "DD-PBE0": 0.056, "r²SCAN": 0.054, "PBEsol": 0.052, "PBEsol on the mesh": 0.051}, "spin_in_its_sphere_in_HSE06": {"s": 0.003, "p": 0.001, "d": 0.014}, "isotropic_a_MHz": {"HSE06": -25.1, "DD-PBE0": -25.4, "r²SCAN": -22.3, "PBEsol": -26.7, "PBEsol on the mesh": -24.1}, "axial_b_MHz": {"HSE06": -1.1, "DD-PBE0": -1.16, "r²SCAN": -0.96, "PBEsol": -1.31, "PBEsol on the mesh": -1.33}, "principal_values_in_HSE06_MHz": [-27.3, -24.1, -23.9], "axis_of_b_in_HSE06": "0.00 1.00 0.01"}, {"nucleus": "¹³C", "count": 1, "place_Å": "-0.01 3.57 -5.07", "from_the_nearest_atom_with_the_most_spin_Å": 4.38, "neighbours": "4 Si at 1.88 to 1.89 Å", "spin_on_each_atom": {"HSE06": 0.017, "DD-PBE0": 0.017, "r²SCAN": 0.017, "PBEsol": 0.017, "PBEsol on the mesh": 0.017}, "spin_in_its_sphere_in_HSE06": {"s": 0.003, "p": 0.008}, "isotropic_a_MHz": {"HSE06": 22.0, "DD-PBE0": 22.3, "r²SCAN": 22.6, "PBEsol": 23.4, "PBEsol on the mesh": 22.1}, "core's_part_of_a_in_HSE06_MHz": -1.18, "axial_b_MHz": {"HSE06": 1.57, "DD-PBE0": 1.58, "r²SCAN": 1.58, "PBEsol": 1.54, "PBEsol on the mesh": 1.48}, "principal_values_in_HSE06_MHz": [25.1, 20.4, 20.3], "axis_of_b_in_HSE06": "0.00 0.80 -0.61"}, {"nucleus": "²⁹Si", "count": 2, "place_Å": "-1.54 -0.88 -4.46", "from_the_nearest_atom_with_the_most_spin_Å": 2.64, "neighbours": "4 C at 1.88 to 1.91 Å and 1 Si at 2.64 Å", "spin_on_each_atom": {"HSE06": 0.058, "DD-PBE0": 0.057, "r²SCAN": 0.055, "PBEsol": 0.053, "PBEsol on the mesh": 0.052}, "spin_in_its_sphere_in_HSE06": {"s": 0.003, "p": 0.001, "d": 0.015}, "isotropic_a_MHz": {"HSE06": -21.5, "DD-PBE0": -22.5, "r²SCAN": -19.2, "PBEsol": -26.0, "PBEsol on the mesh": -20.9}, "axial_b_MHz": {"HSE06": -1.19, "DD-PBE0": -1.26, "r²SCAN": -1.04, "PBEsol": -1.41, "PBEsol on the mesh": -1.39}, "principal_values_in_HSE06_MHz": [-23.9, -20.4, -20.3], "axis_of_b_in_HSE06": "0.86 0.50 0.09"}, {"nucleus": "¹³C", "count": 2, "place_Å": "3.07 -1.78 -5.06", "from_the_nearest_atom_with_the_most_spin_Å": 4.38, "neighbours": "4 Si at 1.88 to 1.89 Å", "spin_on_each_atom": {"HSE06": 0.016, "DD-PBE0": 0.016, "r²SCAN": 0.016, "PBEsol": 0.016, "PBEsol on the mesh": 0.017}, "spin_in_its_sphere_in_HSE06": {"s": 0.003, "p": 0.009}, "isotropic_a_MHz": {"HSE06": 20.4, "DD-PBE0": 20.5, "r²SCAN": 20.8, "PBEsol": 20.9, "PBEsol on the mesh": 22.2}, "core's_part_of_a_in_HSE06_MHz": -1.2, "axial_b_MHz": {"HSE06": 1.55, "DD-PBE0": 1.55, "r²SCAN": 1.55, "PBEsol": 1.49, "PBEsol on the mesh": 1.49}, "principal_values_in_HSE06_MHz": [23.5, 18.8, 18.8], "axis_of_b_in_HSE06": "0.70 -0.37 -0.61"}], "agreement_between_methods": {"about": "Each is against HSE06. The overlap is 1 − Σ|s − s′|/Σ(|s| + |s′|) over all atoms, and is 1 where their spins are the same. The counts and the mean are over the shells above that have a principal value of 5 MHz or more in HSE06, and the mean is of the changes' sizes, in the principal value whose axis lies nearest to that of HSE06's largest.", "DD-PBE0": {"overlap_of_the_atoms'_spins": 0.98, "shells_with_the_same_sign_of_a": "8 of 8", "same_strongest_shell": true, "mean_change_in_the_largest_principal_value_percent": 2}, "r²SCAN": {"overlap_of_the_atoms'_spins": 0.99, "shells_with_the_same_sign_of_a": "8 of 8", "same_strongest_shell": true, "mean_change_in_the_largest_principal_value_percent": 8}, "PBEsol": {"overlap_of_the_atoms'_spins": 0.93, "shells_with_the_same_sign_of_a": "8 of 8", "same_strongest_shell": true, "mean_change_in_the_largest_principal_value_percent": 8}}, "host_crystal": {"space_group": "P6_3mc", "primitive_cell_Å": ["3.0779 0.0000 0.0000", "-1.5390 2.6655 0.0000", "0.0000 0.0000 10.0772"], "supercell_matrix": [[0, 4, 0], [2, -1, -1], [-5, -2, 0]], "nearest_image_Å": 12.3}, "run_times": ["a rough start in PBEsol or PBEsol+U, an HSE06 relaxation, and the couplings in HSE06 and then in the three other methods, and in PBEsol on a mesh, in VASP (160 atoms): 3,729 s on 16 vCPUs (AMD EPYC)."]}